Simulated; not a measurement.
{"formula": "BaAl2Se4", "space_group": "I4/m", "property": "orbital make-up of the electronic states", "method": {"name": "r²SCAN+rVV10, with Löwdin's projections of the states", "program": "our DFT code", "known_error": "In our tests on 61 crystals, our DFT code and VASP agreed within 0.05 eV on a centre and 1 point on a share nine times in ten, but another choice of orbitals often changes a share by 10 to 60% of itself, and typically moves a centre by 0.1 eV, or by 0.3 for an early metal's d and 0.7 for a metal's p."}, "notes": ["Our DFT code projects the states on free atoms' orbitals, made orthogonal by Löwdin's method, and our own script averages over energy, so counts and shares are approximate.", "A shell's centre is the mean energy of the middle 80% of its filled states, over all its element's atoms, and its marks are the means around their 10% and 90% points. Its count includes its share of the bonds, so a formally empty shell has one too.", "Energies are from the valence-band top, and states are counted down to −17 eV. A shell may have gaps between its marks, so its centre is a mean and needn't be a level. Weight in a distant band can pull a mark far out, and the centre too.", "The shares of the highest filled and the lowest empty state are means over any states that are degenerate with them. Those within 0.3 eV can differ, since a flatter band nearby can outweigh that state.", "The rest of the states lies in shells that aren't named, such as most elements' outer s, or in no orbital, as between the atoms. Most metals' empty p shells aren't projected on, so their neighbours' counts and shares take in part of that weight.", "The empty d shell of Ba is projected on for the shares, and not for the counts.", "The d shell of Ba is wide enough to take in part of the neighbours' states, so its weight in the filled states can be too high.", "These states are calculated without spin–orbit coupling, which would split Ba 5p and Se 4p.", "The remaining notes are on the crystal's structure and ground state.", "The gap in r²SCAN+rVV10 is typically 20 to 30% too narrow, by our tests."], "structure": {"cell": {"a": 8.082, "c": 5.959}, "sites": [["Ba", "2a", 0, 0, 0], ["Al", "4d", 0, 0.5, 0.25], ["Se", "8h", 0.1895, 0.3671, 0]], "relaxed_in": "r²SCAN+rVV10", "starting_structure": "a calculated one from the Alexandria database"}, "values": {"filled_shells": {"Ba 5p": {"electrons_per_atom": 6.0, "centre_eV": -12.67, "lower_mark_eV": -13.0, "upper_mark_eV": -11.9}, "Al 3p": {"electrons_per_atom": 1.7, "centre_eV": null, "lower_mark_eV": null, "upper_mark_eV": -1.3}, "Se 4p": {"electrons_per_atom": 4.8, "centre_eV": -1.67, "lower_mark_eV": -4.2, "upper_mark_eV": -0.3}}, "shares_within_0.3_eV_of_the_valence_band_top_percent": {"Se 4p": 93, "Ba 5d": 2, "Al 3p": 1, "the rest": 3}, "shares_within_0.3_eV_of_the_conduction_band_bottom_percent": {"Ba 5d": 50, "Al 3p": 20, "Se 4p": 6, "the rest": 24}, "shares_of_the_highest_filled_state_percent": {"Se 4p": 97, "the rest": 3}, "shares_of_the_lowest_empty_state_percent": {"Ba 5d": 50, "Al 3p": 21, "Se 4p": 4, "the rest": 24}}, "ground_state": {"method": "r²SCAN+rVV10", "program": "our DFT code", "energy_above_hull_meV_per_atom": 61, "magnetic_order": "none"}, "notes_on_the_results": {"notes": ["Part of Al 3p lies far down, among the s bands, which pull its lower mark down to −12.4 eV, and can pull its centre too, which comes out at −5.59 eV, so neither is given as a value.", "The highest energy at which Ba 5p holds most of the states is −12.55 eV, with no empty range between that and the next filled states.", "The remaining notes are on the crystal's structure and ground state.", "The crystal lies 61 meV per atom above another structure of this formula, one from the Materials Project in space group Cccm."]}, "run_times": {"this_property": ["Our DFT code, r²SCAN+rVV10 single point with density of states, 2 runs (7 atoms, 6×6×6 k-mesh, 12×12×12 k-mesh for the density of states): 13 to 85 s each on 16 vCPUs.", "Of these, the runs added for the analysis of the shells (methods run: r²SCAN+rVV10) used 3.5 vCPU-minutes.", "Of these, the runs added for the analysis of the band edges (methods run: r²SCAN+rVV10) used 23 vCPU-minutes.", "A calculation may also rest on runs that weren't added for it."]}}